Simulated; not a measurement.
{"formula": "Ta5Mo4Ni", "space_group": "P4/mmm", "property": "orbital make-up of the electronic states", "method": {"name": "r²SCAN, with Löwdin's projections of the states", "program": "our DFT code", "known_error": "In our tests on 61 crystals, our DFT code and VASP agreed within 0.05 eV on a centre and 1 point on a share nine times in ten, but another choice of orbitals often changes a share by 10 to 60% of itself, and typically moves a centre by 0.1 eV, or by 0.3 for an early metal's d and 0.7 for a metal's p."}, "notes": ["Our DFT code projects the states on free atoms' orbitals, made orthogonal by Löwdin's method, and our own script averages over energy, so counts and shares are approximate.", "A shell's centre is the mean energy of the middle 80% of its filled states, over all its element's atoms, and its marks are the means around their 10% and 90% points. Its count includes its share of the bonds, so a formally empty shell has one too.", "Energies are from the Fermi level, and states are counted down to −12 eV, or −17 for Ta 5d and Mo 4d. A shell may have gaps between its marks, so its centre is a mean and needn't be a level. Weight in a distant band can pull a mark far out, and the centre too.", "Densities of states are of both spins, and are converged to about 5%, except beside narrow peaks and in dips. Those at the Fermi level are averaged over about 0.1 eV, so beside a steep edge they take in its tail.", "The rest of the states lies in shells that aren't named, such as most elements' outer s, or in no orbital, as between the atoms. Most metals' empty p shells aren't projected on, so their neighbours' counts and shares take in part of that weight.", "These states are calculated without spin–orbit coupling, which would split Ta 5d."], "caution": "The crystal's structure or ground state is in some doubt; see the notes after the results.", "values": {"filled_shells": {"Ta 5d": {"electrons_per_atom": 3.9, "centre_eV": -2.3, "lower_mark_eV": -4.3, "upper_mark_eV": -0.6}, "Mo 4d": {"electrons_per_atom": 5.3, "centre_eV": -2.11, "lower_mark_eV": -4.1, "upper_mark_eV": -0.6}, "Ni 3d": {"electrons_per_atom": 8.7, "centre_eV": -2.59, "lower_mark_eV": -3.9, "upper_mark_eV": -1.1}}, "states_at_the_fermi_level_per_eV_per_atom": 0.67, "mean_states_per_eV_per_atom_in_ranges_from_the_fermi_level": {"−1.5 to 0 eV": 1.13, "−0.3 to 0 eV": 0.7, "0 to 0.3 eV": 0.72, "0 to 1.5 eV": 0.51}, "shares_at_the_fermi_level_percent": {"Ta 5d": 38, "Mo 4d": 37, "Ni 3d": 8, "the rest": 17}, "states_at_the_fermi_level_per_eV_per_atom_of_its_element": {"Ta 5d": 0.51, "Mo 4d": 0.63, "Ni 3d": 0.53}}, "structure": {"cell": {"a": 3.216, "c": 15.691}, "sites": [["Ta", "1a", 0, 0, 0], ["Ta", "2g", 0, 0, 0.2051], ["Ta", "2g", 0, 0, 0.4053], ["Mo", "2h", 0.5, 0.5, 0.1023], ["Mo", "2h", 0.5, 0.5, 0.3084], ["Ni", "1d", 0.5, 0.5, 0.5]], "relaxed_in": "r²SCAN", "starting_structure": "a calculated one from the Alexandria database"}, "ground_state": {"method": "r²SCAN", "program": "our DFT code", "energy_above_hull_meV_per_atom": 41, "magnetic_order": "antiferromagnetic"}, "notes_on_the_results": {"notes": ["Within 1.5 eV of the Fermi level the density of states, per eV and atom and averaged over about 0.1 eV, is highest (1.44) at −0.85 eV. Within 1.5 eV of the Fermi level it is lowest (0.29) at +0.75 eV.", "The remaining notes are on the crystal's structure and ground state.", "Only some starts reach its moments, and DFT often gives such a metal moments that the real one lacks, so this one's may not be real."]}, "run_times": {"this_property": ["Our DFT code, r²SCAN single point with density of states (20 atoms, 8×8×8 k-mesh, 15×15×15 k-mesh for the density of states, spin-polarised): 3.6 min on 16 vCPUs (AMD EPYC)."]}}